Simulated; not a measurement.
{"formula": "CuIrTeO6", "space_group": "P-31c", "property": "magnetic moments under pressure", "method": {"name": "r²SCAN, from cells of slightly less and more volume with the shape and atoms relaxed, at 0 K", "program": "dft", "known_error": "In our tests of r²SCAN on three strongly magnetic metals, the net moment's fall with pressure was within 12% of the measured one in two of them, but three times too small in YFe₂, and in 29 crystals whose d ln m/d ln V was 1 or more, another meta-GGA found no magnetic order in half, and typically differed by a factor of two in the rest."}, "notes": ["The values leave out spin–orbit coupling.", "The remaining notes are on the crystal's structure and ground state.", "r²SCAN binds monovalent Cu in oxides too weakly against divalent Cu and the metal, by about 0.1 eV for each Cu atom in our test against measurement. So it makes Cu₂O unstable against CuO and Cu, though the real one is stable.", "Without a U, r²SCAN can turn an insulating oxide or halide with moments into a metal.", "The magnetic orders were compared without spin–orbit coupling, which is strong on Ir, and can change which is lowest.", "r²SCAN can give a metal moments that are too large, or that the real one lacks, and can choose the wrong order."], "caution": "Some of these results are doubtful; see the notes after them.", "structure": {"cell": {"a": 5.143, "c": 8.775}, "sites": [["Cu", "2b", 0, 0, 0], ["Ir", "2c", "1/3", "2/3", 0.25], ["Te", "2d", "2/3", "1/3", 0.25], ["O", "12i", -0.0034, 0.348, 0.1308]], "relaxed_in": "r²SCAN", "starting_structure": "a calculated one from the Alexandria database"}, "values": {"log_moment_slope_with_log_volume": 0.02, "hydrostatic_bulk_modulus_GPa": 121}, "ground_state": {"method": "r²SCAN", "program": "dft", "energy_above_hull_meV_per_atom": 93, "magnetic_order": "ferromagnetic", "kind_of_order_is_decided_in_this_method": false}, "notes_on_the_results": {"notes": ["With 2% less and more volume (steps of 0.02 in ln V), and the shape and atoms relaxed, in the same magnetic order, the pressure changes by +2.58 and −2.25 GPa, which is a bulk modulus of 121 GPa. Each 1% of volume changes a by 0.17% and c by 0.66%.", "The integral of the spin density's size, which is 0.23 μB per atom, changes by −0.05% when squeezed and by +0.04% when stretched, so d ln m/d ln V is 0.02. The net moment doesn't change.", "Its elastic constants didn't settle whether the structure is mechanically stable, and these results are for it with its symmetry kept.", "The remaining notes are on the crystal's structure and ground state.", "The magnetic order is undecided, since the lowest states are too close to rank with confidence.", "The Cu and Ir ions lie on a symmetry axis and, by a rough count from the net moment, may have their d level partly filled, and no run started from a Jahn–Teller distortion that alternates from ion to ion. So r²SCAN could have missed a gap that needs such a distortion, or an order of the orbitals or charges.", "Spin–orbit coupling takes the ground state's density of states at the Fermi level from 0.38 to 0.46 per eV per atom."]}, "run_times": {"this_property": ["r²SCAN relaxation in a fixed cell, 5 runs (18 atoms, 600 k-points, spin-polarised): from 28 s (1 step) to 43 s (4 steps) on 16 vCPUs (AMD EPYC), summing to 2.9 min."]}}